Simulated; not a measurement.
{"formula": "Ba2ZnAs2", "space_group": "Ibam", "property": "Bader charges", "method": {"name": "r²SCAN+rVV10, with Bader's analysis of the density", "program": "our DFT code", "known_error": "In our tests on over 100 crystals, our DFT code's and VASP's mean charges of an element differed by 0.01 e in the median, and by about 0.3 e at most, in perchlorates, where our DFT code's match a calculation with all the electrons."}, "notes": ["A Bader charge is not an oxidation state: in a salt it's usually smaller, and in an alloy it also counts how the atoms share the space.", "Our own script averages the atoms' charges, and gives any maximum of the density on a bond between two like atoms of a non-metal or metalloid to those atoms."], "caution": "The crystal's structure or ground state is in some doubt; see the notes after the results.", "structure": {"cell": {"a": 6.871, "b": 13.432, "c": 6.546}, "sites": [["Ba", "8j", 0.1961, 0.361, 0], ["Zn", "4a", 0, 0, 0.25], ["As", "8j", 0.2012, 0.1074, 0]], "relaxed_in": "r²SCAN+rVV10", "starting_structure": "a measured one from the Crystallography Open Database"}, "values": {"mean_charges_e": {"Ba": 1.31, "Zn": 0.38, "As": -1.5}, "mean_basin_volumes_Å3": {"Ba": 29.4, "Zn": 14.6, "As": 38.8}}, "ground_state": {"method": "r²SCAN+rVV10", "program": "our DFT code", "energy_above_hull_meV_per_atom": 0, "magnetic_order": "none"}, "notes_on_the_results": {"notes": ["The remaining notes are on the crystal's structure and ground state.", "Learned potentials relaxed some other structures of this formula and put them higher, and DFT didn't calculate them, so one may still be lower.", "At its size, the gap in r²SCAN+rVV10 is typically 20 to 40% too narrow, by our tests, and can be under half the real one."]}, "run_times": {"this_property": ["Our DFT code, r²SCAN+rVV10 single point with Bader charges (10 atoms, 128 k-points): 29 s on 4 vCPUs (AMD EPYC)."]}}